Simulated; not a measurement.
{"film": "amorphous In–Zn oxide (In:Zn = 1:5)", "defect": "one added H", "method": "Plane-wave PAW DFT in VASP 6.6.1, with the potentials In_d, Ga_d_GW, Zn, O and H, at 450 eV, in a periodic amorphous cell of about 72 metal atoms, made self-consistent at the one k-point (¼, ¼, ¼). Each run begins with a rough one in PBEsol, which in a charged cell gives a BRMIX warning, as it starts from neutral atoms. Every run is a single point at a structure that r²SCAN relaxed in our DFT code, in a cell that a learned potential had quenched. A defect's structure is a minimum from a search about one site. It needn't be the lowest there, nor its charge the stable one. The cell has one defect for about 100 O, and a uniform background cancels any charge. Its O are matched to the perfect film's by the least movement, which also names any vacant site, and a distance from the defect is from the nearest of that site and its H. r²SCAN and LAK are meta-GGAs, and HSE06 is a screened hybrid. A shift is a core electron's binding energy, as XPS sees it, less its element's mean in the perfect cell. An initial-state shift has no hole, and is that of the depth of r²SCAN's 1s level, for the metals too. A shift with the hole comes from the cost in total energy of taking an electron from one atom's O 1s, In 3d, Ga 2p or Zn 2p shell and out of the cell, while the valence electrons relax, without spin, and the atoms and the other core electrons are held. That cost less the 1s level's depth is set against its mean over eight O, or two atoms of that metal, drawn at random from the perfect cell, and the difference is added to the initial-state shift. A defect's cell is aligned with the perfect one on the levels of the half of the atoms that lie furthest from the defect. The atoms described are any hydroxyl's O, the nearest metal to any H on metal and, where electrons are trapped, the nearby metal or pair of metals whose spheres gain most s electrons in r²SCAN. Beside an H, those must also match the metals that hold the electrons in our DFT code. If that leaves no O or no metal, the most changed one is added, which is that within 4 Å whose 1s level the defect moves most, up or down. In, Ga and Zn count as bonded to O within 2.65, 2.35 and 2.5 Å, and to H within 2.45, 2.2 and 2.25, and H to O within 1.3.", "film's_making": "The film is modelled by 6 cubic, periodic and stoichiometric cells of 150 atoms, with no surface and no hydrogen of their own. A learned potential cooled each from a melt, at 30 K/ps from 1,900 to 700 K, at no pressure. Most compositions were cooled more slowly, but those like this one then tend to crystallise. 2 more of this film's cells were dropped for beginning to crystallise. r²SCAN relaxed the cells to zero pressure, though a cube keeps a shear stress of about 1 GPa, and aged them: it put a vacancy (neutral, and +2) or a proton at each O, or a hydride beside each metal atom, relaxed, undid that and relaxed again, and kept any form that was over 0.04 eV lower with no O–O or metal–metal bond. A wider search can still find lower ones. A sputtered or ALD film isn't made so, and its structure may differ.", "known_errors": "An initial-state shift can have the wrong sign beside a defect: in our first 450 or so defects, r²SCAN's hole added 0.4 to 1.0 eV at a hydroxyl, and took 0.3 to 1.0 eV from a metal with trapped electrons, 0.2 ± 0.1 from a hydride's metal and 0.1 ± 0.2 from an O beside a vacancy. Beside a charged defect that was alone, with no free carriers, the shifts would be roughly 0.2 eV higher for each positive charge and lower for each negative one, which can be 100% of them, and that isn't added. The few drawn atoms leave the zero of the shifts with a hole unsure by about 0.04 eV, or 8% of a shift of 0.5 eV. In five defects' cells, a cutoff of 600 eV or four k-points moved r²SCAN's shifts by at most 0.01 eV, or 2% of their mean size. Between gases, such shifts were within about 5% of those of PySCF with all electrons, though each metal had only two or three gases. No larger cell was tried, and no second code has repeated a film.", "lab_check": "Against hydroxyls' measured O 1s shifts in eight crystalline hydroxides and oxyhydroxides, r²SCAN's were 14% (0.16 eV) off on average, mostly too small, which passes our bar of 25%. LAK's and HSE06's were 12% off. In amorphous InGaZnO₄, ZnGa₂O₄ and ZnAl₂O₄, seven separations of O 1s from a metal's line, less the same in that metal's own oxide, were 92% (0.23 eV) off in r²SCAN, which misses that bar, though the sources themselves scatter by 0.1 to 0.3 eV. The shifts of metal–metal bonds in GaSe and InSe had the right sign and were 33% too small, but are too few for a test. No shift at a vacancy or a hydride was checked.", "series": "XPS shifts: added H atoms in amorphous In–Zn oxide (In:Zn = 1:5)", "cell": {"name": "cell 3, site 128", "atoms_with_no_defect": "In12 Zn60 O78", "side_Å": 12.24, "film's_density_g/cm³": 5.92}, "charge": "+1", "hydrogen_is": "a hydroxyl", "atoms_within_4_Å_of_the_defect_or_described_below,_by_their_numbers_in_this_cell,_xyz_in_Å": "H 150: 0.00 0.00 0.00; O 100: -0.12 0.84 -0.53; O 76: -0.09 -1.63 0.43; Zn 25: 1.14 0.39 -2.04; Zn 63: -2.19 0.98 -0.22; Zn 38: -1.23 -1.78 -1.26; Zn 41: 1.97 -1.67 0.08; Zn 14: -0.93 -1.16 2.20; O 136: -2.17 0.21 1.53; In 11: 0.33 2.57 0.67; O 124: 0.11 -1.18 -2.58; O 80: 2.79 -0.27 -1.02; O 128: 2.14 1.58 1.34; O 99: 0.45 -0.25 3.40; O 140: -1.77 2.98 0.14; Zn 48: 2.24 0.14 2.68; O 118: 2.50 -1.71 1.95; O 88: -3.36 0.69 -1.71; In 9: 0.10 -3.82 0.39; O 110: 1.89 -3.40 -0.87", "about_this_form": ["The film doesn't go back once this defect is undone, so its changes include a lasting rearrangement."], "atoms": [{"line": "O 1s of atom 100", "is": "a hydroxyl's O", "neighbours_(and_how_many_O_each_metal_has)": "Zn at 2.01 Å (4 O), Zn at 2.10 Å (4 O), In at 2.15 Å (5 O); H at 0.997 Å", "from_the_defect_Å": 1.0, "in_the_perfect_film": "Zn at 1.94 Å (4 O), Zn at 2.02 Å (4 O), Zn at 2.10 Å (4 O), In at 2.11 Å (5 O)", "moved_from_there_Å": 0.7, "initial-state_shift_in_r²SCAN_eV": 0.99, "of_which_the_change_from_the_perfect_film_eV": 0.97, "shift_with_the_hole_eV": {"r²SCAN": 1.63, "LAK": 1.77, "HSE06": 1.69}}, {"line": "Zn 2p of atom 14", "is": "the most changed metal within 4 Å", "neighbours": "O at 1.96, 1.96, 2.02 and 2.04 Å; nearest metal Zn at 3.10 Å", "from_the_defect_Å": 2.66, "in_the_perfect_film": "O at 1.96, 1.97, 2.03 and 2.04 Å; nearest metal Zn at 3.09 Å", "moved_from_there_Å": 0.14, "initial-state_shift_in_r²SCAN_eV": -0.4, "of_which_the_change_from_the_perfect_film_eV": -0.29, "shift_with_the_hole_eV": {"r²SCAN": -0.37, "LAK": -0.37, "HSE06": -0.38}}], "other_atoms_within_4_Å": {"columns": "the atom (and its neighbours), its distance from the defect in Å, its initial-state shift in r²SCAN, and the change in that from the perfect film, in eV", "rows": ["O 76 (InZn3) 1.69 0.03 0.01", "Zn 25 (4 O) 2.37 0.38 0.19", "Zn 63 (4 O) 2.41 0.28 -0.23", "Zn 38 (4 O) 2.50 0.16 0.01", "Zn 41 (4 O) 2.58 -0.02 0.01", "O 136 (Zn3, was InZn3) 2.67 -0.62 -0.71", "In 11 (5 O) 2.67 0.59 0.21", "O 124 (Zn4) 2.84 0.01 -0.05", "O 80 (InZn3) 2.98 0.44 -0.13", "O 128 (In2Zn2) 2.98 0.03 -0.17", "O 99 (Zn4) 3.44 -0.04 -0.13", "O 140 (InZn3) 3.47 0.37 0.40", "Zn 48 (4 O) 3.50 -0.24 -0.07", "O 118 (Zn4) 3.59 -0.06 -0.06", "O 88 (InZn3) 3.83 0.05 -0.09", "In 9 (6 O) 3.84 -0.50 0.04", "O 110 (InZn3) 3.98 -0.14 0.04"]}, "initial-state_shifts_in_r²SCAN_of_the_cell's_77_O_other_than_a_hydroxyl's": {"mean_change_from_the_perfect_film_of_the_10_within_4_Å_eV": -0.09, "greatest_eV": {"here": 0.65, "at_the_same_sites_in_the_perfect_film": 0.75}, "number_over_+0.8_eV": {"here": 0, "at_the_same_sites_in_the_perfect_film": 0}}, "rough_addition_to_the_shifts_beside_the_defect_if_it_were_alone,_with_no_background_or_free_carriers,_as_a_point_charge_in_the_film's_calculated_static_permittivity_eV": 0.23, "mean_seconds_for_one_hole_on_16_vCPUs,_with_the_last_two_starting_from_r²SCAN's_orbitals": {"the start in PBEsol": 164, "r²SCAN": 270, "LAK": 544, "HSE06": 2005}, "run_times": ["r²SCAN ground state, with core levels and field gradients, in VASP, 2 runs (150 to 151 atoms): 383 to 491 s each on 16 vCPUs (AMD EPYC, Intel Xeon).", "single points with a core hole in r²SCAN, then LAK, then HSE06, in VASP, 2 runs (151 atoms): 2,797 to 3,169 s each on 16 vCPUs (AMD EPYC).", "LAK ground state, with core levels and field gradients, in VASP (151 atoms): 372 s on 16 vCPUs (AMD EPYC).", "HSE06 ground state, with core levels and field gradients, in VASP (151 atoms): 2,667 s on 16 vCPUs (AMD EPYC)."]}